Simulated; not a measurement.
{"formula": "MnNi2Al5", "space_group": "I4/mmm", "property": "Bader charges", "method": {"name": "r²SCAN, with Bader's analysis of the density", "program": "our DFT code", "known_error": "In our tests on over 100 crystals, our DFT code's and VASP's mean charges of an element differed by 0.01 e in the median, and by about 0.3 e at most, in perchlorates, where our DFT code's match a calculation with all the electrons."}, "notes": ["Sites are numbered by element in the order of the structure's list, and are given only where an element's atoms differ by 0.05 e or more.", "A Bader charge is not an oxidation state: in a salt it's usually smaller, and in an alloy it also counts how the atoms share the space.", "Our own script averages the atoms' charges, and gives any maximum of the density on a bond between two like atoms of a non-metal or metalloid to those atoms.", "Electrons between the atoms, as in an electride, count as an atom's unless the density has a maximum there.", "The remaining notes are on the crystal's structure and ground state.", "r²SCAN can give a metal moments that are too large, or that the real one lacks, and can choose the wrong order."], "values": {"mean_charges_e": {"Mn": -0.57, "Ni": -2.11, "Al": 0.96}, "charges_of_unlike_sites_e": {"Al1": 0.0, "Al2": 1.2}, "mean_basin_volumes_Å3": {"Mn": 16.6, "Ni": 18.7, "Al": 10.3}}, "structure": {"cell": {"a": 3.865, "c": 14.099}, "sites": [["Mn", "2a", 0, 0, 0], ["Ni", "4e", 0, 0, 0.2474], ["Al", "2b", 0, 0, 0.5], ["Al", "8g", 0, 0.5, 0.14]], "relaxed_in": "r²SCAN", "starting_structure": "a calculated one from the Alexandria database"}, "ground_state": {"method": "r²SCAN", "program": "our DFT code", "energy_above_hull_meV_per_atom": 56, "magnetic_order": "ferromagnetic"}, "run_times": {"this_property": ["Our DFT code, r²SCAN single point with Bader charges (8 atoms, 972 k-points, spin-polarised): 59 s on 4 vCPUs (AMD EPYC)."]}}